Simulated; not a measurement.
{"formula": "Ta2N", "space_group": "P-31m", "property": "dilute substitutional solute", "of": {"solute": "Fe"}, "method": {"name": "r²SCAN supercell, relaxed in a fixed cell and corrected for its strain", "program": "dft", "known_error": "In pure non-magnetic metals, plain r²SCAN missed 22 measured heats of solution by 0.13 eV on average and up to 0.5, 32 changes of volume by 0.6 Å³ and up to 3.8, with transition metals' the worst, and 18 bindings with a vacancy by 0.07 eV and up to 0.2, and all three heats at saturation were 0.3 to 0.7 eV too high; no compound was checked."}, "notes": ["One atom of Fe took the place of one of Ta or N in a supercell of 72 atoms that repeats every 9.9 Å, and the atoms were relaxed in the fixed cell. Each of three unlike sites was calculated.", "No site between the atoms was calculated. Each relaxation kept its starting symmetry, so a lower form with less would have been missed. Zero-point motion and the entropy of vibrations are left out.", "An element's sites are numbered in the order in which the structure lists them.", "The values leave out spin–orbit coupling."], "structure": {"cell": {"a": 5.292, "c": 4.928}, "sites": [["Ta", "6k", 0.3333, 0, 0.2466], ["N", "1a", 0, 0, 0], ["N", "2d", "1/3", "2/3", 0.5]], "relaxed_in": "r²SCAN", "starting_structure": "a calculated one from the Materials Project"}, "values": {"replaces": "Ta", "heat_of_solution_from_its_element_eV": 1.61, "chemical_potential_of_the_replaced_atom_for_that_heat_from_its_element_eV": -0.39, "heat_of_solution_at_saturation_eV": 1.61, "change_of_volume_Å3_per_solute_atom": -2.7, "solute_moment_μB": 3.0}, "ground_state": {"method": "r²SCAN", "program": "dft", "energy_above_hull_meV_per_atom": 0, "magnetic_order": "none"}, "notes_on_the_results": {"notes": ["Its heat of solution on Ta is 1.61 eV, counted from ferromagnetic bcc Fe (space group Im-3m). That is for the growth of the host that favours the solute most, with a chemical potential, counted from the element at 0 K, of −0.39 eV for Ta, in equilibrium with solid TaN from the Materials Project. It would be 3.55 eV on N2 and 4.06 eV on N1, in the growth that favours each. None of the compounds of Fe that were calculated would form first in that growth, so the heat at saturation is the same. The higher that is, the less dissolves. r²SCAN puts the magnetic metal Fe too low in energy beside many of its compounds, so a heat that is counted from it may be some tenths of an eV too high, above all where the solute loses its moment.", "Relaxing moves the nearest atoms: 3 N by 0.02 Å outwards on average. By the cell's stress and the host's bulk modulus, each atom of Fe would shrink the crystal by 2.7 Å³, or 20% of a mean atom's volume. The Fe has a moment of 3.03 μB. A real solute's may fluctuate or be screened, which this calculation can't show, and its size and heat depend on it.", "The whole cell has a net moment of 3.5 μB."]}, "run_times": {"this_property": ["Choice of a supercell: 2 s on 16 vCPUs (Intel Xeon).", "r²SCAN single point, 3 runs (9 atoms, 1,200 k-points): 18 to 19 s each on 4 vCPUs (AMD EPYC), summing to 55 s.", "r²SCAN single point, 6 runs (72 atoms): from 66 s (150 k-points) to 5.2 min (150 k-points, spin-polarised) on 16 vCPUs, summing to 16 min.", "r²SCAN relaxation in a fixed cell, 7 runs (72 atoms, 3×3×3 k-mesh): from 29 s (4 steps) to 3.2 min (spin-polarised, 8 steps) on 16 vCPUs (AMD EPYC), summing to 10 min.", "Together these used 6.9 vCPU-hours.", "Its runs, timed or not, include those on the perfect crystal, but not any shared ones behind its elements' energies and its competing phases."]}}